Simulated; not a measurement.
{"formula": "BaNd2PtO5", "space_group": "P4/mbm", "property": "refractive index and optical absorption", "method": {"name": "r²SCAN by independent particles, moved to HSE06's gap, without excitons, local fields, phonons or spin–orbit coupling", "program": "our DFT code"}, "notes": ["If p, d or f levels of Pt form a band edge, spin–orbit coupling mixes them, which can brighten a weak or forbidden transition, though not one that parity forbids, and can shrink the spread between polarisations. The 4f electrons of Nd are held in the core, so every transition from or to them is missing, and the real crystal can absorb light below these onsets.", "If this gap lies between the filled and the empty d levels of Pt, excitations within that shell can absorb light far below it.", "The onsets share the error of HSE06's gap. We have no test on such crystals, and in our tests on nine compounds of Pd, Pt or Ir without moments, none an oxide, fluoride or chloride, HSE06 missed the measured gap by 0.3 eV on average, either way.", "The remaining notes are on the crystal's structure and ground state.", "Nd is calculated as trivalent, with its 4f electrons held in the core, so their moment and levels are left out. Its PAW file is pslibrary's, regenerated with an added f projector that was set by agreement with VASP.", "The gap in r²SCAN is usually too narrow, but the 4f levels that are left out, above all Pr's and Tb's, can really lie inside a wide gap, and make the real one narrower still.", "With spin–orbit coupling a gap in r²SCAN is usually too narrow, so it needn't be nearer the real one than the gap without.", "The ground state's values with spin–orbit coupling are our DFT code's without it, plus the changes that VASP finds in r²SCAN, since our DFT code can't add it with our PAW files that hold 4f electrons in the core."], "caution": "Some of these results are doubtful; see the notes after them.", "structure": {"cell": {"a": 6.781, "c": 5.937}, "sites": [["Ba", "2a", 0, 0, 0], ["Nd", "4h", 0.1732, 0.6732, 0.5], ["Pt", "2d", 0, 0.5, 0], ["O", "2b", 0, 0, 0.5], ["O", "8k", 0.3603, 0.8603, 0.2525]], "relaxed_in": "r²SCAN", "starting_structure": "a measured one from the Crystallography Open Database"}, "values": {"refractive_index_at_long_wavelengths": 2.22, "electronic_permittivity": 4.92, "refractive_index_at_589_nm": 2.28, "refractive_index_at_589_nm_by_polarisation": {"across c": 2.27, "along c": 2.31}, "birefringence_at_long_wavelengths": 0.034, "birefringence_at_589_nm": 0.042, "abbe_number": 25, "onset_of_direct_absorption_at_1_per_μm_eV": 3.95, "onset_above_band_gap_eV": 0.18, "onset_of_direct_absorption_at_10_per_μm_eV": 4.25, "direct_absorption_at_589_nm_per_μm": 0, "efficiency_of_an_ideal_solar_cell_0.5_μm_thick_by_direct_absorption_percent": 0.0}, "ground_state": {"method": "r²SCAN", "program": "our DFT code", "energy_above_hull_meV_per_atom": 0, "magnetic_order_without_4f_moments": "none"}, "notes_on_the_results": {"notes": ["Every transition is moved up by 0.92 eV, which makes the least direct gap 3.95 eV, as in HSE06. The band gap in HSE06 is 3.77 eV, and without phonons nothing is absorbed between the two.", "The transition across r²SCAN's least direct gap, at M, is weak: its Kane energy 2|p|²/m is 0.75 eV, as a mean over polarisations (0.00 across c and 2.2 along c). Several states lie at each end, and the Kane energy is summed over those at one end. The first transition at that point whose mean Kane energy is 1 eV or more lies 0.15 eV higher.", "Some polarisation reaches 1 per μm at 3.95 eV, and at 4.11 eV all of them do, a spread of 0.16 eV. By axis, it is first reached at 4.11 eV across c and 3.95 eV along c.", "Up to 11 eV, the mean ε₂, smoothed, has peaks of 4.1 at 5.8 eV, 6.6 at 6.8 eV and 6.8 at 8.6 eV.", "Spin–orbit coupling, which is left out, narrows the least direct gap by an estimated 0.17 eV, and may move the onsets by as much.", "The remaining notes are on the crystal's structure and ground state.", "The crystal's relaxation began in space group P-4b2 with 18 atoms in the primitive cell, and ended within 0.03 Å of the higher symmetry of space group P4/mbm.", "The ground state's band edges weren't searched for again with spin–orbit coupling, so its gap with that may be too wide."], "on_the_method": {"known_error": "We have no test with 4f electrons held in the core, and in our tests on 54 other crystals with direct gaps over 1.2 eV, it missed the refractive index measured below the gap by 3% on average."}}, "run_times": {"this_property": ["Our DFT code, HSE06 single point with band energies (18 atoms, 36 k-points, bands at 6 k-points): 2.1 min on 16 vCPUs (AMD EPYC).", "Our DFT code, r²SCAN single point with independent-particle optics, 2 runs (18 atoms, 54 k-points): 19 s (1 k-point for the optics, 70 empty bands) and 4.1 min (98 empty bands) on 4 vCPUs (AMD EPYC).", "Together these used 52 vCPU-minutes."]}}